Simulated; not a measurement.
{"step": "Ru(C6H6)(chd)* → Ru(chd)* + C6H6*", "covered_by": "O*, 10 in the cell, or 5.9 a nm²", "abbreviations": {"chd": "1,3-cyclohexadiene, C6H8", "C6H6": "benzene, C6H6"}, "face": "Ru(10-15)", "about": "Part of a network of reactions for the thermal atomic layer deposition of Ru on itself. The slab was cut from the crystal at rev-vdW-DF2's lattice (a = 2.711, c = 4.276 Å), and is 7.2 Å thick, with its lowest 50% of atoms held. It has narrow (0001) terraces, between steps of both close-packed sorts. In rev-vdW-DF2's tests of this slab with Cl, CO and an adatom, a finer k-mesh than the energies' moved an energy of adsorption by up to 0.01 eV (0.6%), a wider cell (where the site was the same) by 0.01 eV (0.6%), and more held layers by 0.13 eV (7.0%), where the percentages are of those energies' mean size.", "method": "Plane-wave PAW DFT in our DFT code. rev-vdW-DF2 made the structures and vibrations, from starts that learned potentials proposed, and r²SCAN+rVV10, optB88-vdW and RPBE are single points on those structures. optB88-vdW is close kin to rev-vdW-DF2, so their agreement shows little. RPBE has no dispersion, so it binds large fragments too weakly, to the slab and to each other. A star marks what is adsorbed. Energies are electronic, with no zero-point energy unless they say so. PET-MAD ran with D3 dispersion. The slab is Ru100, with its lowest 50 atoms held, in a cell of 1.69 nm² by 25 Å, with a dipole correction. Its k-mesh is 2×2 shifted for structures and 2×2 shifted for energies, which are extrapolated from a Gaussian smearing of 0.2 eV. Each energy had a search for lower electronic states. rev-vdW-DF2's also tested for a magnet, and the other methods have spin only where it found one. In a bond or a structure the slab's atoms are marked (s) and the layer's (l), and z is from the slab's highest atom under the layer alone. Atoms count as bonded within 1.22 times the sum of their covalent radii plus 0.1 Å, and hollows of different stacking aren't told apart. Wavenumbers are with the slab held still, so by the reduced mass the stretch of a bond to one of its atoms is too low, by up to about half where that atom is much the lighter. The layer is held still too, so the stretch of a heavy atom's bond to one of its light atoms can be several times too low. The layer's copies are spectators, and whatever the equation names is added to them. Every structure has that same count, which stay whole on the slab but are arranged anew, and its energy is taken against the layer alone, as its own search arranged it, which needn't be the lowest way. What is added can squeeze the spectators into the rest of a small cell, which can cost more than on a wide face at this coverage. Only a metal atom that is added, bare or in a complex, may bond to spectators, and not if one of its ligands is their like. Any other bond to one counts as another species, and so as another step. Whether such a layer would form, or last at a process's temperature, isn't tested here. Each reactant and product is at its lowest found, in a cell of its own with the whole layer. But Ru(C6H6)(chd)* was sought by landing the free molecule, so a lower form may lie behind a barrier. A path may pass through such a form, and the values still count from the given one.", "the_layer_alone_in_rev-vdW-DF2": {"copies_by_their_bonds": {"O to 3 Ru": 8, "O to 2 Ru": 2}}, "search": "The learned potential PET-MAD began 32 scans, tried tops in 64 further arrangements of the spectators, and refined the lowest. Another search began from a low pose of Ru(C6H6)(chd)* that DFT had relaxed. DFT tried only the lowest few paths, and a lower one may exist. Moves between sites, of the spectators too, are taken to be faster than the step.", "known_errors": ["Against 15 barriers of small molecules on Ru, Rh, Ir and NiAl, derived from measurements (three are those of functionals that match molecular beams, one of them RPBE), the mean absolute error was 0.41 eV (46% of the mean size) in rev-vdW-DF2, 0.50 (55%) in r²SCAN+rVV10, 0.35 (39%) in optB88-vdW and 0.16 (18%) in RPBE. On average rev-vdW-DF2 put the 7 from the gas 0.56 eV (77%) too low, the 5 splittings on the surface 0.29 eV (31%) too low and the 3 recombinations 0.28 eV (22%) too high. In rev-vdW-DF2, 29 differences between them of over 0.2 eV (0.87 on average) were 58% off, and 86% had the right sign. So rev-vdW-DF2 missed our pass mark (0.2 eV and 25%, with differences under 50% off and 85% right in sign). RPBE met it. Trends between faces are barely tested. No measured case had a halogen, a precursor or a large ligand, or was on Mo or a silicide.", "In all 26 whole reactions that were checked against tabulated enthalpies (of metal halides, carbonyls and RuO₄), all four methods put the way from the gaseous precursor to the film too far uphill, by a mean 1.6 to 1.9 eV a molecule (47% to 57% of the mean size). Their spread doesn't show this error, and how it's shared among the steps is unknown.", "That check is of clean faces. Among spectators only two values were checked, water's binding among O on Ru and CO's barrier to burning among O on Rh (with 0.44 of a layer, against the measured 0.5), and the mean absolute error was 0.18 eV (20% of the mean size) in rev-vdW-DF2, 0.33 (37%) in r²SCAN+rVV10, 0.18 (21%) in optB88-vdW and 0.27 (30%) in RPBE. These are too few for a pass.", "A lower arrangement may exist. A fragment that is no step's reactant has seldom had such a start.", "Of 161 random states and tops on covered faces, a search twice as long from another seed found one lower by over 0.1 eV for 29 (18%), by 1.12 eV at most, and only a higher one for 25. It found one for 1 of the 2 that had none.", "In 14 random cases with no spin in the narrower cells, VASP's r²SCAN+rVV10 gave the saddles' heights over their two ends within 0.008 eV of this program's on average (1.0% of their mean size), and 0.04 eV at worst."], "outcome": "The top is a saddle that was converged on DFT's forces, with a negative curvature along its mode. DFT relaxations from its two sides gave the structures before and after it. Those could stop at 0.05 eV/Å, so either may be a shelf and no true minimum.", "top_above_the_reactants_eV": {"covered": {"rev-vdW-DF2": 0.32, "r²SCAN+rVV10": 0.35, "optB88-vdW": 0.23, "RPBE": 0.13, "range": "0.22 eV, 85% of their mean size (0.12 eV without RPBE)"}}, "top_above_the_free_molecule_eV": {"covered": {"rev-vdW-DF2": -2.93, "r²SCAN+rVV10": -3.3, "optB88-vdW": -2.96, "RPBE": 0.09, "range": "3.39 eV, 146% of their mean size (0.37 eV without RPBE)", "signs": "differ, but only by RPBE's"}}, "entrance": "PET-MAD pressed the molecule through the layer onto the slab and lifted it off in several ways, and DFT relaxed only the highest point of the lowest one or two, with the height of its centre held and springs that keep its bonds from stretching far, which can raise it. A point whose layer then moved by over 0.8 Å is passed over, so the easiest way in may be lower. It lay 3.9 Å from the slab, and at -0.68 eV against the free molecule in rev-vdW-DF2. So no clear barrier over the gas was seen, but the potential may hide one further in.", "rates": {"about": "By transition-state theory, at kT/h over the highest in free energy of the top and the two sides, with no tunnelling, diffusion or count of equivalent paths. Where two fragments meet, a constant is per site, and is to be multiplied by both coverages. The adsorbate's atoms vibrate harmonically on a rigid slab, with imaginary modes and those under 50 cm⁻¹ raised to that, which understates the entropy of what is loosely bound. They leave out the layer's own vibrations and the entropy of its arrangements. The products apart have no energy here, so no rise to them is counted.", "°C": [200, 300, 400], "forward": {"rev-vdW-DF2_zero_point_change_to_the_top_eV": -0.01, "rev-vdW-DF2_prefactor_over_the_top_at_300_°C_per_s": "9.6e+12", "log10_rate_constant_per_s": {"rev-vdW-DF2": [9.7, 10.3, 10.7], "r²SCAN+rVV10": [9.4, 10.0, 10.5], "optB88-vdW": [10.6, 11.1, 11.4], "RPBE": [11.7, 11.9, 12.1], "range": [2.3, 1.9, 1.6], "range_without_RPBE": [1.2, 1.1, 0.9]}}, "from_the_gas": {"about": "Of an ideal gas that is trapped at every collision, and then either leaves or takes this step, on 15 sites a nm². It assumes a free way to where the path begins, which may be a ready hole in the layer, so the real chance may be orders of magnitude lower.", "collisions_per_site_and_s_at_10_Pa": [5000.0, 4600.0, 4200.0], "log10_chance_per_collision_if_the_way_in_is_free": {"rev-vdW-DF2": [0.0, 0.0, 0.0], "r²SCAN+rVV10": [0.0, 0.0, 0.0], "optB88-vdW": [0.0, 0.0, 0.0], "RPBE": [-6.6, -6.4, -6.3], "range": [6.6, 6.4, 6.3], "range_without_RPBE": [0.0, 0.0, 0.0]}}}, "in_rev-vdW-DF2": {"apart": {"Ru(C6H6)(chd)*": "Ru to 5 Ru; C to 1 Ru (×4); C to 2 Ru"}, "along_the_path": {"before": {"eV_against_the_top_on_the_structures_mesh": -0.27, "parting_Ru1–C26_Å": 2.4, "bonded": "Ru to 5 Ru; C to 1 Ru (×4); C to 2 Ru; H to 1 Ru"}, "top": {"eV_against_the_top_on_the_structures_mesh": 0.0, "parting_Ru1–C26_Å": 2.88, "bonded": "Ru to 4 Ru; C to 1 Ru (×4); C to 2 Ru"}, "after": {"eV_against_the_top_on_the_structures_mesh": -0.91, "parting_Ru1–C26_Å": 4.36, "bonded": "Ru to 5 Ru; C to 1 Ru (×5)"}}, "at_the_top": {"bonds_to_the_slab_Å": {"Ru1–Ru(s)": [2.5, 2.65, 2.72, 3.1], "C16–Ru(s)": [2.27], "C18–Ru(s)": [2.2], "C20–Ru(s)": [2.26], "C22–Ru(s)": [2.31, 2.5], "C24–Ru(s)": [2.2]}, "own_bonds_Å": {"Ru1–C2": 2.2, "Ru1–C4": 2.17, "C2–C4": 1.43, "Ru1–C6": 2.26, "C4–C6": 1.42, "C6–C8": 1.51, "C8–C11": 1.54, "Ru1–C14": 2.32, "C2–C14": 1.42, "C11–C14": 1.51, "C16–C18": 1.45, "C18–C20": 1.42, "C20–C22": 1.47, "C22–C24": 1.48, "C16–C26": 1.42, "C24–C26": 1.43}, "bader_charge_e": -0.04, "bader_charges_e": {"Ru1": 0.29, "C2": -0.1, "C4": -0.1, "C6": -0.11, "C8": 0.05, "C11": 0.05, "C14": -0.11, "C16": -0.1, "C18": -0.09, "C20": -0.09, "C22": -0.16, "C24": -0.13, "C26": -0.07}, "work_function_eV": {"the_layer_alone": 5.87, "with_it": 4.85}, "wavenumbers_cm-1": "61i 65 70 93 107 111 136 139 155 174 215 232 255 278 314 329 396 427 476 523 531 537 554 565 589 686 757 773 794 796 821 832 839 854 862 877 889 910 914 926 956 972 991 997 1045 1047 1091 1099 1110 1131 1144 1154 1215 1229 1249 1284 1301 1316 1335 1349 1390 1392 1416 1420 1428 1452 1457 2556 2909 2918 2922 2949 2960 2976 2995 3013 3027 3049 3056 3073 3079", "to_the_nearest_spectators_Å": ["H15–O(l) 2.17", "H25–O(l) 2.41", "H3–O(l) 2.62"], "structure_Å": "Ru1 0.00 0.00 0.81; C2 -1.61 0.79 2.08; H3 -2.55 1.17 1.67; C4 -0.45 1.63 2.17; H5 -0.46 2.65 1.78; C6 0.73 1.02 2.69; H7 1.66 1.59 2.64; C8 0.63 0.05 3.85; H9 0.63 0.64 4.78; H10 1.54 -0.57 3.90; C11 -0.63 -0.83 3.76; H12 -1.28 -0.67 4.64; H13 -0.38 -1.91 3.80; C14 -1.45 -0.54 2.53; H15 -2.26 -1.25 2.32; C16 2.67 -2.05 1.75; H17 2.82 -1.17 2.38; C18 3.70 -3.08 1.81; H19 4.54 -2.94 2.48; C20 3.44 -4.38 1.28; H21 4.06 -5.22 1.61; C22 2.11 -4.70 0.72; H23 1.86 -5.78 0.96; C24 0.99 -3.79 1.07; H25 0.14 -4.22 1.62; C26 1.34 -2.46 1.49; H27 0.51 -1.84 1.87; Ru(s) -0.05 0.59 -1.63; Ru(s) -2.54 0.63 -0.86; Ru(s) -1.33 -1.69 -0.86; Ru(s) 1.89 1.57 -0.18; Ru(s) 3.16 -0.92 -0.15; Ru(s) 4.60 -3.12 -0.20; Ru(s) 2.56 -4.24 -1.50; Ru(s) 1.27 -6.43 -0.88; Ru(s) -0.02 -4.03 -0.87; O(l) -3.39 -2.82 1.36; O(l) -2.05 -5.20 1.37; O(l) -4.67 -0.30 1.27"}}, "notes": ["On the clean face's lowest proposed path DFT found no saddle, as it only falls towards the products, so there is no top to compare."], "doubts": ["Some of these results are doubtful; see the notes after them."], "notes_on_the_results": {"doubts": ["Ru(C6H6)(chd)* has a ring that lies on the surface, and holds its Ru by only one carbon, so it's well on the way to splitting.", "Ru(C6H6)(chd)* on the clean face has a ring that lies on the slab, and holds its Ru by only one carbon, so it's well on the way to splitting.", "In rev-vdW-DF2 2 of 4 starts of Ru(C6H6)(chd)* on the clean face didn't stay as they were. The lowest of those became Ru(chd)* + C6H6*, 0.92 eV below the given state, which may be short-lived."]}, "run_times": ["a search for a fragment's layers with the learned potential PET-MAD (140 atoms): 4,876 s on 16 vCPUs (AMD EPYC).", "anneals by molecular dynamics, and relaxations with a learned potential, and not DFT (110 atoms): 48 s on one shared H100.", "relaxations with a learned potential, and not DFT (110 atoms): 1 s on one shared H100.", "rev-vdW-DF2 relaxation of a slab in our DFT code, 5 runs (110 atoms): 116 to 226 s each on 16 vCPUs (AMD EPYC, Intel Xeon).", "rev-vdW-DF2 single point on a slab in our DFT code, with a search for lower electronic states, 4 runs (110 to 137 atoms): 81 to 1,877 s each on 16 vCPUs (AMD EPYC, Intel Xeon).", "a search for a fragment's poses with the learned potential PET-MAD (127 atoms): 1,795 s on 16 vCPUs (AMD EPYC).", "a search for a step's saddles with the learned potential PET-MAD, 3 runs (127 to 137 atoms): 1,721 to 2,911 s each on 16 vCPUs (AMD EPYC, Intel Xeon).", "a search for a fragment's poses among spectators with the learned potential PET-MAD (137 atoms): 1,637 s on 16 vCPUs (Intel Xeon).", "rev-vdW-DF2 search for a saddle and its ends in our DFT code, with the learned potential PET-MAD choosing the steps, 2 runs (137 atoms): 1,487 to 2,381 s each on 16 vCPUs (AMD EPYC).", "r²SCAN+rVV10 single point on a slab in our DFT code, with a search for lower electronic states, 2 runs (110 to 137 atoms): 335 to 1,308 s each on 16 vCPUs (AMD EPYC, Intel Xeon).", "optB88-vdW single point on a slab in our DFT code, with a search for lower electronic states, 2 runs (110 to 137 atoms): 96 to 194 s each on 16 vCPUs (AMD EPYC, Intel Xeon).", "RPBE single point on a slab in our DFT code, with a search for lower electronic states, 2 runs (110 to 137 atoms): 61 to 134 s each on 16 vCPUs (AMD EPYC, Intel Xeon).", "rev-vdW-DF2 force constants of an adsorbate by finite differences in our DFT code, 5 runs (137 atoms): 1,676 to 2,992 s each on 16 vCPUs (AMD EPYC, Intel Xeon)."]}